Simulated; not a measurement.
{"formula": "Sr4NiSn8", "space_group": "Pmm2", "property": "orbital make-up of the electronic states", "method": {"name": "r²SCAN, with Löwdin's projections of the states", "program": "our DFT code", "known_error": "In our tests on 61 crystals, our DFT code and VASP agreed within 0.05 eV on a centre and 1 point on a share nine times in ten, but another choice of orbitals often changes a share by 10 to 60% of itself, and typically moves a centre by 0.1 eV, or by 0.3 for an early metal's d and 0.7 for a metal's p."}, "notes": ["Our DFT code projects the states on free atoms' orbitals, made orthogonal by Löwdin's method, and our own script averages over energy, so counts and shares are approximate.", "A shell's centre is the mean energy of the middle 80% of its filled states, over all its element's atoms, and its marks are the means around their 10% and 90% points. Its count includes its share of the bonds, so a formally empty shell has one too.", "Energies are from the Fermi level, and states are counted down to −12 eV, or −17 for Sn 5s and Sn 5p. A shell may have gaps between its marks, so its centre is a mean and needn't be a level. Weight in a distant band can pull a mark far out, and the centre too.", "Densities of states are of both spins, and are converged to about 5%, except beside narrow peaks and in dips. Those at the Fermi level are averaged over about 0.1 eV, so beside a steep edge they take in its tail.", "The rest of the states lies in shells that aren't named, such as most elements' outer s, or in no orbital, as between the atoms. Most metals' empty p shells aren't projected on, so their neighbours' counts and shares take in part of that weight.", "The empty d shell of Sr is projected on for the shares, and not for the counts.", "The d shell of Sr is wide enough to take in part of the neighbours' states, so its weight at the Fermi level can be too high.", "These states are calculated without spin–orbit coupling, which would split Sn 5p."], "structure": {"cell": {"a": 4.728, "b": 4.715, "c": 17.238}, "sites": [["Sr", "1a", 0, 0, 0], ["Sr", "1b", 0, 0.5, 0.4883], ["Sr", "1c", 0.5, 0, 0.175], ["Sr", "1d", 0.5, 0.5, 0.7034], ["Ni", "1a", 0, 0, 0.7998], ["Sn", "1a", 0, 0, 0.3289], ["Sn", "1a", 0, 0, 0.6505], ["Sn", "1b", 0, 0.5, 0.2034], ["Sn", "1b", 0, 0.5, 0.8597], ["Sn", "1c", 0.5, 0, 0.5476], ["Sn", "1c", 0.5, 0, 0.8552], ["Sn", "1d", 0.5, 0.5, 0.3255], ["Sn", "1d", 0.5, 0.5, 0.9833]], "relaxed_in": "r²SCAN", "starting_structure": "a calculated one from the Alexandria database"}, "values": {"filled_shells": {"Ni 3d": {"electrons_per_atom": 9.0, "centre_eV": -1.97, "lower_mark_eV": -3.0, "upper_mark_eV": -1.1}, "Sn 5s": {"electrons_per_atom": 1.6, "centre_eV": -7.08, "lower_mark_eV": -9.5, "upper_mark_eV": -3.0}, "Sn 5p": {"electrons_per_atom": 3.0, "centre_eV": -2.42, "lower_mark_eV": -6.3, "upper_mark_eV": -0.6}}, "states_at_the_fermi_level_per_eV_per_atom": 0.54, "mean_states_per_eV_per_atom_in_ranges_from_the_fermi_level": {"−1.5 to 0 eV": 0.56, "−0.3 to 0 eV": 0.5, "0 to 0.3 eV": 0.56, "0 to 1.5 eV": 0.51}, "shares_at_the_fermi_level_percent": {"Sn 5p": 55, "Sr 4d": 24, "Sn 5s": 7, "Ni 3d": 7, "the rest": 7}, "states_at_the_fermi_level_per_eV_per_atom_of_its_element": {"Sr 4d": 0.42, "Ni 3d": 0.47, "Sn 5s": 0.062, "Sn 5p": 0.48}}, "ground_state": {"method": "r²SCAN", "program": "our DFT code", "energy_above_hull_meV_per_atom": 132, "magnetic_order": "none"}, "notes_on_the_results": {"notes": ["Within 1.5 eV of the Fermi level the density of states, per eV and atom and averaged over about 0.1 eV, is highest (0.93) at the lower end of that range. Within 1.5 eV of the Fermi level it is lowest (0.39) at +0.60 eV."]}, "run_times": {"this_property": ["Our DFT code, r²SCAN single point with density of states, 2 runs (13 atoms, 192 k-points, 784-point k-mesh for the density of states): 87 to 94 s each on 16 vCPUs (AMD EPYC).", "Of these, the runs added for the analysis of the shells (methods run: r²SCAN) used 23 vCPU-minutes.", "Of these, the runs added for the analysis of the Fermi level (methods run: r²SCAN) used 25 vCPU-minutes.", "A calculation may also rest on runs that weren't added for it."]}}